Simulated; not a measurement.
{"formula": "La10Ga3Bi3", "space_group": "P-62m", "property": "relaxed structure and formation energy", "method": {"name": "r²SCAN", "program": "dft", "known_error": "On alloys and other crystals with few anions or none in our tests, it missed measured formation enthalpies by 0.05 eV per atom and volumes by 1.5% on average. Its competing phases and elements may have used any of our builds. Put on one zero, their energies agreed within 0.13 meV per atom in nine of ten, but about one magnetic run in fifty ended in another state."}, "notes": ["A learned potential took the relaxation's first steps, and DFT finished it. No distortion of lower symmetry was looked for, except any that an order of spins or orbitals brings, so the crystal may be unstable against one.", "The hull is built from a list of measured and predicted phases of these elements, in the same method. Most of those were relaxed by a learned potential and then loosely by DFT, which in a few left the potential's cell as it was.", "Without spin–orbit coupling, which lowers free atoms of Tl, Pb, Bi and Po, the cohesive energy is too high.", "The states at the Fermi level are averaged over about 0.1 eV.", "A label such as La1 counts that element's sites, in the structure's order.", "The formation energy is relative to double hcp La, α-Ga and rhombohedral Bi.", "Our list of phases has no other structure of this formula, so none was compared."], "structure": {"cell": {"a": 9.386, "c": 6.981}, "sites": [["La", "3f", 0.2374, 0, 0], ["La", "3g", 0.7544, 0, 0.5], ["La", "4h", "1/3", "2/3", 0.2197], ["Ga", "3f", 0.6077, 0, 0], ["Bi", "3g", 0.3943, 0, 0.5]], "relaxed_in": "r²SCAN", "before_relaxation": {"source": "a calculated one from the Alexandria database", "space_group": "P-62m", "cell": {"a": 9.451, "c": 6.817}, "sites": [["La", "3f", 0.2385, 0, 0], ["La", "3g", 0.7533, 0, 0.5], ["La", "4h", "1/3", "2/3", 0.2248], ["Ga", "3f", 0.609, 0, 0], ["Bi", "3g", 0.3933, 0, 0.5]]}}, "values": {"formation_energy_eV_per_atom": -0.72, "energy_above_hull_meV_per_atom": 67, "cohesive_energy_eV_per_atom": 4.14, "band_gap_eV": 0.0, "states_at_fermi_level_per_eV_per_atom": 0.89, "unenhanced_sommerfeld_coefficient_mJ_per_K2_per_mol_of_atoms": 2.09, "density_g_per_cm3": 6.94, "volume_Å3_per_atom": 33.29, "magnetic_order": "none", "formation_energy_with_spin_orbit_eV_per_atom": -0.711, "band_gap_with_spin_orbit_eV": 0.0, "states_at_fermi_level_with_spin_orbit_per_eV_per_atom": 0.88, "dimensions_of_bonding": 3, "is_polar": false, "nearest_neighbours_Å": {"La–La": 3.07, "La–Ga": 3.21, "La–Bi": 3.24}, "neighbours": {"La1": "3 Ga (2 at 3.21 and 1 at 3.48 Å), 2 Bi at 3.79 Å and 10 La (2 at 3.86, 4 at 3.97 and 4 at 4.16 Å)", "La2": "3 Bi (2 at 3.24 and 1 at 3.38 Å), 2 Ga at 3.75 Å and 10 La (2 at 3.99, 4 at 4.11 and 4 at 4.16 Å)", "La3": "5 La (1 at 3.07, 1 at 3.91 and 3 at 3.97 Å), 3 Ga at 3.27 Å and 3 Bi at 3.49 Å", "Ga": "9 La at 3.21 to 3.75 Å", "Bi": "9 La at 3.24 to 3.79 Å"}, "lowest_mixture_of_other_formulas": [{"formula": "La5Ga3", "space_group": "P4/ncc", "share_of_atoms": 0.5, "formation_energy_eV_per_atom": -0.557, "structure_is_from": "the Materials Project"}, {"formula": "La2Bi", "space_group": "I4/mmm", "share_of_atoms": 0.375, "formation_energy_eV_per_atom": -0.917, "structure_is_from": "the Materials Project"}, {"formula": "LaBi", "space_group": "Fm-3m", "share_of_atoms": 0.125, "formation_energy_eV_per_atom": -1.312, "structure_is_from": "the Materials Project"}], "energy_above_that_mixture_meV_per_atom": 67}, "notes_on_the_results": {"notes": ["The values with spin–orbit coupling rest on a further run, with no atom moved. All the others leave it out. The coupling's change in the states at the Fermi level is only rough, above all near a band's edge, since its tetrahedra aren't corrected for the bands' curvature.", "No lower state came from starting with parallel or opposed spins. The relaxation ended with a net 0.14 μB in its cell of 16 atoms, which counts as only a trace, so the final run had no spin."]}, "run_times": {"relaxation_and_ground_state": ["The learned potential PET-MAD, first guess at the structure, which DFT may not use (16 atoms): 10 s on 4 vCPUs (AMD EPYC).", "r²SCAN single point, 3 runs (16 atoms): from 21 s (150 k-points, light settings) to 2.1 min (36 k-points, spin-polarised) on 4 vCPUs, summing to 3.0 min.", "r²SCAN single point, 9 runs (16 atoms, 150 k-points, spin-polarised, light settings): 37 s to 8.2 min each on 16 vCPUs, summing to 24 min.", "r²SCAN relaxation, 2 runs (16 atoms, 96 k-points, spin-polarised, 8 steps): 87 s to 2.1 min each on 16 vCPUs.", "r²SCAN single point with band energies (16 atoms, 150 k-points, bands at 68 k-points): 60 s on 16 vCPUs (Intel Xeon).", "r²SCAN single point with density of states (16 atoms, 45 k-points, 360-point k-mesh for the density of states): 27 s on 16 vCPUs (Intel Xeon).", "r²SCAN+SOC single point with density of states (16 atoms, 45 k-points, 360-point k-mesh for the density of states): 83 s on 16 vCPUs (Intel Xeon).", "Together these used 8.2 vCPU-hours."]}}